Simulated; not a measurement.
{"film": "amorphous In–Ga–Zn oxide (In:Ga:Zn = 5:1:3)", "defect": "one added H", "series": "Added H atoms in amorphous In–Ga–Zn oxide (In:Ga:Zn = 5:1:3), from site to site", "method": "Plane-wave PAW DFT in our DFT code, at the one k-point (¼, ¼, ¼) and at the film's own fixed lattice. r²SCAN found the structures, with the middle of a smooth cutoff at 330 eV in the searches and then at 540 eV. HSE06, DD-PBE0 and HISS are single points at those structures, at 510 eV. DD-PBE0 has 1/ε∞ = 0.255 of exact exchange, by the film's calculated ε∞, and HISS is a double range-separated hybrid. An even number of electrons was relaxed without spin, and then tested for a lower magnetic state in r²SCAN, but in the hybrids only at saddles with a narrow gap. \"HSE06, relaxed\" is no single point, but has each structure converged again in HSE06. At each charge DFT relaxed starting structures about the site, and for a full shell that stayed there a learned potential proposed more. The lowest form at the site was taken, which needn't be the lowest in the cell. Where hops were searched, it then settled, step by step, into any lower minimum that it reaches with its electrons kept, either over less than 0.2 eV or, if that minimum is no hop away, by a way no higher than its lowest hop. Values are for the settled form unless they say otherwise. H was searched throughout one sphere, of radius 3.5 Å about an O, so its forms lie at different places. At +1 it's a hydroxyl. At −1 it was searched as H⁻ on metal, and separately as a hydroxyl beside two electrons that metals trap within 4.2 Å of the H, and a level takes the lower of those in each method unless it says otherwise. That second search mostly began by drawing two metals together as the O between them made way. It had no learned potential, hops or settling, so how fast its form arises is unknown, and charge 0 wasn't started from it. A formation energy has the Fermi level at the conduction edge, counts O from ½O₂ and H from ½H₂ at rest, and has Kumagai and Oba's correction for a charge's images. A level (q/q′) is the Fermi level at which those charges tie. Levels are counted from the same method's conduction edge in the perfect cell, with its atoms at rest, so a negative one is in the gap and a positive one in the band. That edge is at Γ, from a 2×2×2 mesh. Electrons that spread over more than a quarter of the atoms are the band's, and give no value. Atoms' shares and charges, lengths and harmonic wavenumbers are r²SCAN's. A free energy adds the ideal gas and three modes for each atom that comes or goes, and no other change in the film's vibrations or edges. To see whether the glass itself had relaxed, each full shell's form was undone, with any missing O put back in the best of up to 25 holes. A form one hop away wasn't, and may include such a gain. It's the end of one of the lowest few hops, and others may end lower. In, Ga and Zn count as bonded to O within 2.65, 2.35 and 2.5 Å, and to H within 2.45, 2.2 and 2.25. A bond to O is broken or made if it passes that by 0.15 Å on both sides. Coordinates are in Å from the O, the vacant site, the H or the middle of two H.", "film's_making": "The film is modelled by 6 cubic, periodic and stoichiometric cells of 168 atoms, with no surface and no hydrogen of their own. A learned potential cooled each from a melt, at 10 K/ps from 1,900 to 700 K, at no pressure. 2 more of this film's cells were dropped for beginning to crystallise. r²SCAN relaxed the cells to zero pressure, though a cube keeps a shear stress of about 1 GPa, and aged them: it put a vacancy (neutral, and +2) or a proton at each O, or a hydride beside each metal atom, relaxed, undid that and relaxed again, and kept any form that was over 0.04 eV lower with no O–O or metal–metal bond. A wider search can still find lower ones. A sputtered or ALD film isn't made so, and its structure may differ.", "known_errors": "At 34 sites r²SCAN's search was repeated with twice the effort and another seed. Of their 60 forms, 49 kept their energy within 0.05 eV. Seven came out lower, by up to 0.4 eV (about 30% of r²SCAN's gap), and four higher, by up to 0.75. Forms in five compositions were relaxed again in cells eight times as large, in r²SCAN at the lower cutoff and with no new search. Some bare vacancies then gave their electrons to the band, and fell by 0.4 to 1.5 eV (30% of r²SCAN's gap or more), so the small cell can hold forms that a film wouldn't. They were all three neutral ones whose filled level lay within 0.3 eV of the conduction edge, three of 13 from there to 0.7, and seven of nine at +1 within 0.6, but none of 13 deeper forms. With electrons kept at the defect, 39 levels moved by 0.05 eV (root mean square; 4% of that gap), and 81 formation energies by 0.06, but 20 others, in which more than five atoms move over 0.5 Å, by 0.18 (15%). At the same structures, 16 r²SCAN levels differed in VASP by 0.04 eV, and 40 formation energies by 0.07 (root mean squares; 3 and 5% of the gap). From each method's conduction edge, 29 levels lay on average 0.57 eV higher in r²SCAN than in the RPA with G₀W₀'s edge, and 0.40 higher in HSE06 (19 and 14% of G₀W₀'s gap). DD-PBE0's and HISS's differed from the RPA's by 2 and 5% of it (root mean squares), though their gaps are 17% wider. Those tests were made before the hydroxyl was searched at −1. With about twice the starts its energy stayed within 0.05 eV at 17 of 24 sites, fell at six, by up to 0.3 eV (about 25% of r²SCAN's gap), and rose at one, by 0.4. A site then also starts from the whole cell's other minima, which lowered about one in eight, by a median of 0.3 eV and up to 1.2. Others may be missed by as much. In cells eight times as large, 20 forms with two electrons trapped beside one H were relaxed again too. Five of the nine whose filled level lay over r²SCAN's conduction edge or within 0.3 eV of it gave them to the band, but none of 11 deeper ones. With their electrons kept, their levels moved by 0.05 eV (root mean square; 3% of r²SCAN's gap). With the hydroxyl, 13 r²SCAN levels differed in VASP by 0.02 eV (2% of the gap), and 11 lay on average 0.57 eV over the RPA's, HSE06's 0.36 over, DD-PBE0's 0.04 under and HISS's 0.06 over (19, 12, 1 and 2% of G₀W₀'s gap). The correction for images puts its whole charge at the H, which by a model of two point charges lowers its level by about 0.02 eV.", "lab_check": "We found no measured thermodynamic level or formation energy of this defect in an amorphous film, so those and their trends with composition are unchecked. r²SCAN and HSE06 make H a shallow donor in crystalline ZnO, In₂O₃ and β-Ga₂O₃, as H or muonium is observed to be, while DD-PBE0 and HISS put its (+1/−1) level 0.3 eV under β-Ga₂O₃'s conduction edge. In dense amorphous InGaZnO₄ each method makes the lowest H⁺ stabler than the lowest H⁻ up to the conduction edge, in all eight cells, and in HSE06 no neutral atom was stable at any of 58 sites, as measured carriers and muons imply. A hydroxyl beside two trapped electrons, which was searched after that check, is stabler than the cell's lowest H⁺ at the edge in one of them in DD-PBE0 and HISS, and in none in r²SCAN or HSE06. With no bar set, H⁻'s filled level there (at the 50 or so sites where it stood out from the valence band) was on average 27% shallower in HSE06 than a measured state that grows with H but may be OH's, and 3 to 6% deeper in HISS and DD-PBE0. Five of hydrogen's harmonic wavenumbers in crystalline ZnO and In₂O₃ were 5.3% from measured ones in r²SCAN (root mean square, with the stretches' anharmonicity taken out), which just misses our bar of 5%. HSE06's gap of amorphous InGaZnO₄ is 21% under measured ones, and DD-PBE0's and HISS's are 8 to 9% over.", "cell": {"atoms": "In40 Ga8 Zn24 O96", "side_Å": 12.89, "film's_density_g/cm³": 6.31}, "site": "cell 1, site 163, an O that was chosen at random, apart from its cell's others", "cell's_gap_eV": {"r²SCAN": 1.08, "HSE06": 2.11, "DD-PBE0": 2.85, "HISS": 3.04, "HSE06, relaxed": 2.16}, "calculated_static_permittivity_in_the_correction": 14.3, "charges": [{"charge": "+1", "starting_structures": "57, of which 11 went to another place or bonding", "hydrogen_is": "a hydroxyl", "hydrogen": [{"nearest_O_Å": 0.996, "next_O_Å": 1.71, "between_those_O_Å": 2.69, "nearest_O's_metals": "Zn at 2.03 Å (4 O), Zn at 2.08 Å (4 O), In at 2.28 Å (6 O)", "Bader_charge_e": 0.61}], "from_the_chosen_site_Å": 2.56, "film's_change": {"furthest_move": "O by 0.55 Å", "move_over_0.5_Å": "1 O", "bonds_broken": "2 In–O and 2 Zn–O", "bonds_made": "1 In–O and 1 Zn–O"}, "atoms_within_3.5_Å_xyz": "H 0.00 0.00 0.00; O -0.53 0.25 -0.80; O 0.83 -0.12 1.49; Zn 0.14 2.17 -0.81; Zn -2.52 0.37 -0.18; In 1.08 -0.28 -2.32; O 2.19 -1.15 -0.77; In -0.76 -1.51 1.97; O -1.09 -2.61 0.12; Ga 0.70 1.48 2.33; O 1.85 1.64 -1.53; O 0.37 2.78 0.97; O -2.47 -0.26 1.65; Zn 3.05 0.57 -0.25; In -1.85 -2.28 -1.82", "H's_wavenumbers_cm⁻¹": [3120, 1165, 1009], "formation_energy_eV": {"r²SCAN": -1.37, "HSE06": -1.25, "DD-PBE0": -0.94, "HISS": -0.96, "HSE06, relaxed": -1.22}, "of_which_the_images'_correction_in_r²SCAN_eV": 0.07, "to_add_for_a_free_energy_eV": {"for its H, against 0.05 bar of H₂": {"100 °C": 0.45}}}, {"charge": "0", "searched_without": "any start from the hydroxyl beside trapped electrons, which with one electron may be a form too, and the lowest", "starting_structures": "2, of which 2 gave electrons to the conduction band", "no_form": "r²SCAN found none here, and the hybrids weren't tried."}, {"charge": "−1", "searched_as": "H⁻ on metal", "starting_structures": "45, of which 5 went to another place or bonding and 18 gave electrons to the conduction band", "hydrogen_is": "H on metal", "hydrogen": [{"nearest_O_Å": 2.437, "its_metals": "In at 1.88 Å (5 O), In at 2.06 Å (6 O)", "Bader_charge_e": -0.46}], "from_the_chosen_site_Å": 3.21, "film's_change": {"furthest_move": "O by 1.03 Å", "move_over_0.5_Å": "4 O, 1 In and 2 Zn", "bonds_broken": "4 In–O and 4 Zn–O", "bonds_made": "3 In–O and 3 Zn–O"}, "atoms_within_3.5_Å_xyz": "H 0.00 0.00 0.00; In 1.27 -1.34 -0.34; In -0.25 1.13 -1.70; Ga 1.31 1.40 1.12; O 0.31 0.45 2.37; O -2.05 -0.10 -1.35; O 2.45 0.43 0.11; O 0.18 2.49 0.10; O 0.61 -0.78 -2.32; O -0.64 -2.65 -0.54; Zn -1.23 -1.64 -2.21; Zn -1.72 0.44 2.49; O -2.26 -1.29 1.69; O 1.33 -2.33 1.63; O -2.66 1.53 1.08; In -1.02 -2.91 1.54; In -3.46 -0.37 0.25", "H's_wavenumbers_cm⁻¹": [1363, 1038, 835], "highest_filled_Kohn–Sham_level_with_over_8%_on_H,_where_near_or_over_the_valence_edge_eV": {"r²SCAN": -0.7, "HSE06": -1.51, "DD-PBE0": -2.24, "HISS": -2.28, "HSE06, relaxed": -1.6}, "formation_energy_eV": {"r²SCAN": 1.68, "HSE06": 1.47, "DD-PBE0": 1.14, "HISS": 1.01, "HSE06, relaxed": 1.44}, "of_which_the_images'_correction_in_r²SCAN_eV": 0.13}, {"charge": "−1", "searched_as": "a hydroxyl beside two trapped electrons", "starting_structures": "98, of which 5 trapped their charge elsewhere in the film, 69 gave electrons to the conduction band and 5 went to another place or bonding", "hydrogen_is": "a hydroxyl", "hydrogen": [{"nearest_O_Å": 0.985, "next_O_Å": 1.72, "between_those_O_Å": 2.63, "nearest_O's_metals": "Zn at 2.04 Å (5 O), In at 2.13 Å (6 O), In at 2.47 Å (4 O)", "Bader_charge_e": 0.6}], "trapped_electrons": {"of_the_highest_filled_level": "In with 4 O has 30% (and gains 0.81 e)"}, "from_the_chosen_site_Å": 1.17, "film's_change": {"furthest_move": "O by 2.57 Å", "move_over_0.5_Å": "6 O and 3 Zn", "bonds_broken": "3 In–O and 2 Zn–O", "bonds_made": "3 In–O and 5 Zn–O"}, "atoms_within_3.5_Å_xyz": "H 0.00 0.00 0.00; O 0.63 -0.12 -0.75; O -0.43 0.66 1.53; Zn 1.78 1.51 -0.29; In -0.46 0.76 -2.36; In 1.26 -0.55 2.23; O -0.28 -2.03 2.10; In -2.03 -0.72 2.00; O -2.34 -1.81 0.15; O 0.50 2.57 -1.51; O -2.23 1.54 -1.37; In 2.12 -2.10 -0.77; Zn -0.71 -2.99 0.40; O 2.76 0.88 1.51; Ga -0.60 2.29 2.30; O -1.30 -1.24 -2.80; Zn -1.24 3.13 -0.80", "H's_wavenumbers_cm⁻¹": [3332, 1057, 803], "trapped_electrons'_Kohn–Sham_level_eV": {"r²SCAN": 0.15, "HSE06": -0.24, "DD-PBE0": -0.89, "HISS": -0.57, "HSE06, relaxed": -0.53}, "formation_energy_eV": {"r²SCAN": 0.81, "HSE06": 0.61, "DD-PBE0": 0.31, "HISS": 0.51, "HSE06, relaxed": 0.56}, "of_which_the_images'_correction_in_r²SCAN_eV": 0.08, "relaxed_at_+1,_in_r²SCAN_at_the_lower_cutoff": {"over_the_form_given_at_+1_eV": 0.73, "film's_furthest_atom_from_its_first_place_Å": 2.16}}], "level_(+1/−1)_from_the_conduction_edge_eV": {"r²SCAN": 1.09, "HSE06": 0.93, "DD-PBE0": 0.63, "HISS": 0.74, "HSE06, relaxed": 0.89}, "that_level_with_each_form_at_−1_eV": {"searched as H⁻ on metal": {"r²SCAN": 1.52, "HSE06": 1.36, "DD-PBE0": 1.04, "HISS": 0.99, "HSE06, relaxed": 1.33}, "searched as a hydroxyl beside two trapped electrons": {"r²SCAN": 1.09, "HSE06": 0.93, "DD-PBE0": 0.63, "HISS": 0.74, "HSE06, relaxed": 0.89}}, "stable_charge_at_the_conduction_edge,_before_any_hop": {"r²SCAN": "+1", "HSE06": "+1", "DD-PBE0": "+1", "HISS": "+1", "HSE06, relaxed": "+1"}, "those_methods_agree_on_it": true, "repeats": [{"method": "Exact exchange with RPA correlation in our DFT code, on r²SCAN's orbitals, with a screening cutoff of 200 eV and at the same k-point and structures. The program warns of so coarse a mesh, but in one InGaZnO₄ cell a 2×2×2 one moved a level and two barriers by under 0.01 eV (about 1% of a barrier). The gap and the edge are G₀W₀'s, on r²SCAN, with a 2×2×2 mesh and a screening cutoff of 100 eV, and the images' correction is r²SCAN's.", "cell's_gap_eV": 2.33, "level_(+1/−1)_with_the_first_form_at_−1,_from_the_conduction_edge_eV": 0.95}], "notes": ["In the second form at −1, in r²SCAN and HSE06, the highest filled level lies over the conduction edge or within 0.3 eV of it, so in a larger cell the band may take its electrons.", "In the second form at −1, the film doesn't go back once the defect is undone, but in r²SCAN stays 0.14 eV over where it began."], "note_on_the_runs": "A run of rough relaxations has up to four, with the time of all and the steps of the longest.", "run_times": ["rough r²SCAN relaxations of a search, in our DFT code, 33 runs (168 to 169 atoms): 58 to 790 s each on 8 vCPUs (AMD EPYC, Intel Xeon).", "relaxations with a learned potential, and not DFT, 2 runs (169 atoms): 6 to 7 s each on one shared H100.", "r²SCAN relaxation and single point, in our DFT code, 6 runs (168 to 169 atoms): 228 to 642 s each on 8 vCPUs (AMD EPYC, Intel Xeon).", "single points in HSE06, DD-PBE0, HISS, with the search for lower states, in our DFT code, 3 runs (168 to 169 atoms): 40 to 54 s each on one H200.", "HSE06 relaxation and single point, in our DFT code, 3 runs (168 to 169 atoms): 23 to 31 s each on one H200.", "r²SCAN force constants by finite differences, in our DFT code, 3 runs (169 atoms): 251 to 814 s each on 8 vCPUs (AMD EPYC, Intel Xeon).", "the molecule H₂ in each method, in our DFT code (2 atoms): 44 s on one H200.", "rough r²SCAN relaxations of a search, in our DFT code, 27 runs (168 to 169 atoms): 150 to 1,567 s each on 4 vCPUs (AMD EPYC, Intel Xeon).", "single points in HSE06, DD-PBE0, HISS, with the search for lower states, in our DFT code (169 atoms): 52 s on one H100.", "HSE06 relaxation and single point, in our DFT code (169 atoms): 25 s on one H100.", "single point with r²SCAN, then GW, in our DFT code (168 atoms): 40 s on one H200.", "single point with r²SCAN, then the RPA, in our DFT code, 2 runs (169 atoms): 90 to 96 s each on one H200.", "r²SCAN relaxation and single point, in our DFT code (168 atoms): 18 s on one H200.", "single points in r²SCAN, HSE06, DD-PBE0, HISS, with the search for lower states, in our DFT code (168 atoms): 125 s on one H100.", "single points in HSE06, with the search for lower states, in our DFT code (168 atoms): 44 s on one H200."]}